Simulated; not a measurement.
{"formula": "K2NiVSe4", "space_group": "Fddd", "property": "altermagnetism and spin splitting", "method": {"name": "r²SCAN+rVV10", "program": "dft", "known_error": "Its classing of a given order agreed with a second analysis for all 137 antiferromagnets in our tests, so it is as sure as the calculated order and structure."}, "notes": ["The remaining notes are on the crystal's structure and ground state.", "r²SCAN's large moments can open a gap in a chalcogenide or pnictide of Fe, Co or Ni that is really a metal, as FeSe is, though a real gap may also be over twice as wide.", "r²SCAN+rVV10 can choose the wrong magnetic order, or give one to a crystal that really has none."], "values": {"is_altermagnet": false, "largest_spin_moment_within_a_sphere_μB": 0.77}, "structure": {"origin_choice": 2, "cell": {"a": 5.508, "b": 13.255, "c": 23.218}, "sites": [["K", "16g", 0.125, 0.125, 0.3039], ["Ni", "8a", 0.125, 0.125, 0.125], ["V", "8b", 0.125, 0.125, 0.625], ["Se", "32h", 0.1195, 0.273, 0.8194]], "relaxed_in": "r²SCAN+rVV10", "starting_structure": "a calculated one from the Alexandria database"}, "ground_state": {"method": "r²SCAN+rVV10", "program": "dft", "energy_above_hull_meV_per_atom": 5, "magnetic_order": "antiferromagnetic"}, "notes_on_the_results": {"notes": ["In the calculated order, spins are parallel out to 5.51 Å, and opposed in all of the Ni–Ni pairs at 6.82 Å and in none at 7.18 Å. The real crystal's pattern can be another.", "It isn't an altermagnet, since an inversion takes one spin's atoms to the other's, which makes the two spins' bands the same at every k-point. None of the orders that were searched is one."]}}